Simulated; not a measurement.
{"formula": "La8Rh2IrPt", "space_group": "P2/m", "property": "orbital make-up of the electronic states", "method": {"name": "r²SCAN, with Löwdin's projections of the states", "program": "our DFT code", "known_error": "In our tests on 61 crystals, our DFT code and VASP agreed within 0.05 eV on a centre and 1 point on a share nine times in ten, but another choice of orbitals often changes a share by 10 to 60% of itself, and typically moves a centre by 0.1 eV, or by 0.3 for an early metal's d and 0.7 for a metal's p."}, "notes": ["Our DFT code projects the states on free atoms' orbitals, made orthogonal by Löwdin's method, and our own script averages over energy, so counts and shares are approximate.", "A shell's centre is the mean energy of the middle 80% of its filled states, over all its element's atoms, and its marks are the means around their 10% and 90% points. Its count includes its share of the bonds, so a formally empty shell has one too.", "Energies are from the Fermi level, and states are counted down to −12 eV, or −17 for La 5d. A shell may have gaps between its marks, so its centre is a mean and needn't be a level. Weight in a distant band can pull a mark far out, and the centre too.", "Densities of states are of both spins, and are converged to about 5%, except beside narrow peaks and in dips. Those at the Fermi level are averaged over about 0.1 eV, so beside a steep edge they take in its tail.", "The rest of the states lies in shells that aren't named, such as most elements' outer s, or in no orbital, as between the atoms. Most metals' empty p shells aren't projected on, so their neighbours' counts and shares take in part of that weight.", "The d shell of La is wide enough to take in part of the neighbours' states, so its weight in the filled states and at the Fermi level can be too high.", "The f shell of La is empty in the free atom, so its count is mixed in from other states, and its weight in the filled states and at the Fermi level depends much on the projection.", "These states are calculated without spin–orbit coupling, which would split Ir 5d and Pt 5d."], "values": {"filled_shells": {"La 5d": {"electrons_per_atom": 2.0, "centre_eV": -1.97, "lower_mark_eV": -3.9, "upper_mark_eV": -0.2}, "La 4f": {"electrons_per_atom": 0.2, "centre_eV": -2.32, "lower_mark_eV": -3.8, "upper_mark_eV": -0.2}, "Rh 4d": {"electrons_per_atom": 8.3, "centre_eV": -2.92, "lower_mark_eV": -3.4, "upper_mark_eV": -2.5}, "Ir 5d": {"electrons_per_atom": 7.9, "centre_eV": -3.07, "lower_mark_eV": -3.5, "upper_mark_eV": -2.4}, "Pt 5d": {"electrons_per_atom": 8.8, "centre_eV": -4.07, "lower_mark_eV": -4.3, "upper_mark_eV": -3.5}}, "states_at_the_fermi_level_per_eV_per_atom": 0.91, "mean_states_per_eV_per_atom_in_ranges_from_the_fermi_level": {"−1.5 to 0 eV": 0.68, "−0.3 to 0 eV": 0.79, "0 to 0.3 eV": 1.2, "0 to 1.5 eV": 1.55}, "shares_at_the_fermi_level_percent": {"La 5d": 72, "La 4f": 7, "Rh 4d": 2, "Ir 5d": 1, "Pt 5d": 1, "the rest": 16}, "states_at_the_fermi_level_per_eV_per_atom_of_its_element": {"La 5d": 0.98, "La 4f": 0.1, "Rh 4d": 0.13, "Ir 5d": 0.14, "Pt 5d": 0.094}}, "structure": {"cell": {"a": 6.872, "b": 8.578, "c": 6.876, "beta": 90.03}, "sites": [["La", "2m", 0.2184, 0, 0.8346], ["La", "2n", 0.2151, 0.5, 0.8393], ["La", "4o", 0.2768, 0.2441, 0.3363], ["Rh", "2i", 0, 0.2504, 0], ["Ir", "1g", 0.5, 0, 0.5], ["Pt", "1h", 0.5, 0.5, 0.5]], "relaxed_in": "r²SCAN", "starting_structure": "a calculated one from the Alexandria database"}, "ground_state": {"method": "r²SCAN", "program": "our DFT code", "energy_above_hull_meV_per_atom": 41, "magnetic_order": "none"}, "notes_on_the_results": {"notes": ["Within 1.5 eV of the Fermi level the density of states, per eV and atom and averaged over about 0.1 eV, is highest (1.82) at +0.65 eV. Within 1.5 eV of the Fermi level it is lowest (0.34) at −0.70 eV."]}, "run_times": {"this_property": ["Our DFT code, r²SCAN single point with density of states (12 atoms, 100 k-points, 800-point k-mesh for the density of states): 86 s on 16 vCPUs (AMD EPYC)."]}}